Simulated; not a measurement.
{"material": "amorphous Mg₁O₀.₈₆N₀.₁ on SiGe", "family": "amorphous insulators on silicon, germanium and other cubic channels", "design": {"channel": "SiGe", "host": "Mg", "guest": null, "share": 0.2, "nitrogen": 0.1}, "what": "one periodic stack of amorphous Mg₁O₀.₈₆N₀.₁ and SiGe(001), with two interfaces", "formula": "Mg81Ge44N10O82Si44", "method": "A stack is periodic, with two abrupt interfaces on SiGe(001), and has no native oxide, interlayer, hydrogen or fixed charge. The insulator has just enough extra anions to take the electrons of the faces' cut bonds. The channel is an unstrained, ordered cell of eight atoms, and not a random alloy. The insulator was melted and quenched between the faces by the learned potential PET-MAD, with every mass set to 25 u, under restraints that keep the channel whole, its back bonds free of anions, the anions apart and the film unpolarised. Then r²SCAN relaxed it for up to about eight steps at one k-point, with the channel's inner planes held, and lined up the two sides by the potentials at their atoms. The insulator's edges are medians over 6 cells of the glass alone, which PET-MAD quenched and r²SCAN relaxed. They are from PBE0 with 1/ε∞ of exact exchange, in one snapshot of PET-MAD's zero-point and 300 K vibrations. The channel's edges are HSE06's at r²SCAN's lattice, with the valence edge raised as spin–orbit coupling raises r²SCAN's. The code is our DFT code, but for the channel's lattice and spin–orbit shift and the glass's ε∞, which are VASP's.", "check_against_measurements": {"summary": "This method failed its check, against internal photoemission from one group on 12 channels and photoemission from seven groups on silicon. Between channels, a change in the insulator's conduction edge over the channel's valence edge was 0.68 eV off (root mean square), where 0.5 was allowed and predicting no change gives 0.70. A change of insulator was 0.69 eV off for electrons, against 0.64, and 0.87 for holes, against 0.92. Without silica, both were about twice as far off as predicting no change. Against internal photoemission, the conduction edges of insulators other than silica lay 0.5 eV too low on silicon, on average, and 0.5 eV too high on germanium. Barriers for holes were 0.7 eV too high on average, and Al₂O₃'s and HfO₂'s on silicon 0.9 to 2.3 eV too high. Nine of the alloy channels weren't compared, SiGe among them. The channel's gap, which the barrier for electrons subtracts, is unchecked, as are the density, the permittivity and the bonds.", "properties": {}}, "caveats": ["The potential feels no long-range field, and it sets where the ions near the interface end up, and so the interface's dipole. Melting eight pairs again in r²SCAN moved their mean barriers by up to 0.7 eV, and the standard errors leave that out.", "A stack has a gap if r²SCAN gives it over 0.3 eV at its one k-point. The others are averaged in, and the mean is unsound if they are the majority.", "By our own rule, a cell is partly crystallised if its cations' strongest Bragg peak is over half a perfect crystal's. Glassy ones have 0.15 to 0.4 of it, and some lie between.", "The hybrid's gaps of these glasses can miss those of real films by about 2 eV either way. Silica's is 9.9 eV against a measured 8.9 (Afanas'ev and Stesmans, 2000)."], "this_stack": {"electron_barrier_ev": 1.668, "hole_barrier_ev": 1.636, "r2scan_gap_at_one_k_point_ev": 0.589}, "mean_of_all_stacks": {"electron_barrier_ev": 1.463, "hole_barrier_ev": 1.841, "percent_with_a_gap": 70.0}, "partly_crystallised": false, "strongest_bragg_peak_of_the_cations": 0.222, "mean_atom_of_the_channel_faces": {"bonds_to_insulator_anions": 2.0, "bonds_to_insulator_cations": 0.312, "bonds_along_the_face": 0.0, "share_with_under_four_bonds": 0.062}, "largest_force_left_ev_angstrom": 0.073, "quench_ps": 14.1, "structure_from_learned_potential": {"lattice_angstrom": [[11.106, 0.0, 0.0], [0.0, 11.106, 0.0], [0.0, 0.0, 33.037]], "sites_fractional": [["Si", 0.0015, 0.9825, 0.423], ["Ge", 0.2843, 0.2974, 0.4195], ["Si", 0.0145, 0.5247, 0.4196], ["Ge", 0.2235, 0.7195, 0.4154], ["Si", 0.5097, 0.016, 0.4242], ["Ge", 0.7282, 0.2348, 0.4272], ["Si", 0.514, 0.4795, 0.4214], ["Ge", 0.7821, 0.7814, 0.4383], ["Si", 0.1257, 0.3874, 0.377], ["Ge", 0.3808, 0.1292, 0.3798], ["Si", 0.1237, 0.8747, 0.3769], ["Ge", 0.3941, 0.6208, 0.3807], ["Si", 0.6306, 0.3656, 0.3761], ["Ge", 0.8782, 0.124, 0.3829], ["Si", 0.6293, 0.881, 0.3824], ["Ge", 0.8725, 0.6359, 0.3804], ["Si", 0.0041, 0.2495, 0.3385], ["Ge", 0.2499, 0.0048, 0.3374], ["Si", 0.0007, 0.7492, 0.3362], ["Ge", 0.2531, 0.5082, 0.3359], ["Si", 0.5024, 0.2492, 0.3355], ["Ge", 0.7507, 0.0016, 0.3379], ["Si", 0.5096, 0.7559, 0.3386], ["Ge", 0.7497, 0.5033, 0.3372], ["Si", 0.1223, 0.125, 0.2941], ["Ge", 0.3778, 0.375, 0.2941], ["Si", 0.1223, 0.625, 0.2941], ["Ge", 0.3778, 0.875, 0.2941], ["Si", 0.6223, 0.125, 0.2941], ["Ge", 0.8778, 0.375, 0.2941], ["Si", 0.6223, 0.625, 0.2941], ["Ge", 0.8778, 0.875, 0.2941], ["Si", 0.0027, 0.0, 0.2521], ["Ge", 0.2472, 0.25, 0.2521], ["Si", 0.0027, 0.5, 0.2521], ["Ge", 0.2472, 0.75, 0.2521], ["Si", 0.5027, 0.0, 0.2521], ["Ge", 0.7472, 0.25, 0.2521], ["Si", 0.5027, 0.5, 0.2521], ["Ge", 0.7472, 0.75, 0.2521], ["Si", 0.1223, 0.375, 0.2101], ["Ge", 0.3778, 0.125, 0.2101], ["Si", 0.1223, 0.875, 0.2101], ["Ge", 0.3778, 0.625, 0.2101], ["Si", 0.6223, 0.375, 0.2101], ["Ge", 0.8778, 0.125, 0.2101], ["Si", 0.6223, 0.875, 0.2101], ["Ge", 0.8778, 0.625, 0.2101], ["Si", 0.0027, 0.25, 0.1681], ["Ge", 0.2472, 0.0, 0.1681], ["Si", 0.0027, 0.75, 0.1681], ["Ge", 0.2472, 0.5, 0.1681], ["Si", 0.5027, 0.25, 0.1681], ["Ge", 0.7472, 0.0, 0.1681], ["Si", 0.5027, 0.75, 0.1681], ["Ge", 0.7472, 0.5, 0.1681], ["Si", 0.1223, 0.125, 0.1261], ["Ge", 0.3778, 0.375, 0.1261], ["Si", 0.1223, 0.625, 0.1261], ["Ge", 0.3778, 0.875, 0.1261], ["Si", 0.6223, 0.125, 0.1261], ["Ge", 0.8778, 0.375, 0.1261], ["Si", 0.6223, 0.625, 0.1261], ["Ge", 0.8778, 0.875, 0.1261], ["Si", 0.0046, 0.9975, 0.0825], ["Ge", 0.2481, 0.2451, 0.0819], ["Si", 0.0046, 0.4999, 0.0848], ["Ge", 0.2467, 0.7506, 0.0833], ["Si", 0.4991, 0.9994, 0.0829], ["Ge", 0.7535, 0.2415, 0.0869], ["Si", 0.5054, 0.4977, 0.0851], ["Ge", 0.7455, 0.7492, 0.0819], ["Si", 0.1158, 0.3694, 0.0422], ["Ge", 0.3787, 0.1226, 0.0376], ["Si", 0.12, 0.8725, 0.0387], ["Ge", 0.3833, 0.6228, 0.0438], ["Si", 0.6254, 0.3622, 0.0481], ["Ge", 0.8776, 0.1225, 0.0419], ["Si", 0.609, 0.8679, 0.04], ["Ge", 0.8837, 0.6233, 0.0423], ["Si", 0.9704, 0.2724, 0.0009], ["Ge", 0.2582, 0.9831, 0.9929], ["Si", 0.0254, 0.7199, 0.9989], ["Ge", 0.2436, 0.5038, 0.0036], ["Si", 0.5266, 0.2374, 0.0015], ["Ge", 0.7234, 0.0136, 0.0029], ["Si", 0.4694, 0.7613, 0.9962], ["Ge", 0.76, 0.4764, 0.0077], ["Mg", 0.1892, 0.7061, 0.6486], ["Mg", 0.8453, 0.5966, 0.5503], ["O", 0.6868, 0.8557, 0.4776], ["O", 0.8222, 0.0005, 0.5283], ["Mg", 0.0691, 0.1347, 0.8232], ["Mg", 0.9865, 0.7338, 0.7842], ["Mg", 0.7724, 0.7482, 0.7355], ["O", 0.6877, 0.4557, 0.6521], ["O", 0.5604, 0.7473, 0.6238], ["O", 0.5815, 0.571, 0.8003], ["O", 0.1766, 0.2773, 0.8164], ["Mg", 0.2339, 0.9383, 0.7675], ["Mg", 0.2225, 0.9316, 0.6333], ["Mg", 0.4301, 0.6784, 0.7968], ["Mg", 0.9133, 0.2217, 0.6502], ["O", 0.7088, 0.9911, 0.8585], ["O", 0.0778, 0.0475, 0.4594], ["O", 0.2046, 0.2935, 0.4675], ["Mg", 0.0431, 0.7136, 0.4906], ["O", 0.812, 0.4508, 0.8989], ["Mg", 0.2486, 0.4379, 0.7853], ["O", 0.1315, 0.6184, 0.9882], ["O", 0.9307, 0.4073, 0.6731], ["N", 0.6475, 0.0942, 0.7656], ["Mg", 0.8163, 0.8209, 0.5218], ["N", 0.4211, 0.9377, 0.4556], ["N", 0.3769, 0.3038, 0.676], ["O", 0.8035, 0.189, 0.6962], ["Mg", 0.1578, 0.1731, 0.5501], ["O", 0.6318, 0.3102, 0.824], ["O", 0.0718, 0.8411, 0.65], ["Mg", 0.3682, 0.0885, 0.8963], ["Mg", 0.6526, 0.0672, 0.9208], ["Mg", 0.6696, 0.3522, 0.881], ["N", 0.516, 0.4698, 0.8944], ["O", 0.5367, 0.2554, 0.6062], ["Mg", 0.3734, 0.3591, 0.9189], ["Mg", 0.5647, 0.6636, 0.5661], ["Mg", 0.9632, 0.4977, 0.7739], ["O", 0.234, 0.0049, 0.9388], ["Mg", 0.5175, 0.8035, 0.4801], ["O", 0.0883, 0.5068, 0.8838], ["O", 0.4899, 0.516, 0.5886], ["Mg", 0.4705, 0.9124, 0.6419], ["Mg", 0.8459, 0.4843, 0.6286], ["O", 0.5526, 0.9826, 0.5895], ["Mg", 0.918, 0.5659, 0.869], ["O", 0.0782, 0.1941, 0.6681], ["Mg", 0.2957, 0.4779, 0.6949], ["Mg", 0.8622, 0.8449, 0.9269], ["O", 0.6452, 0.3979, 0.7399], ["Mg", 0.4855, 0.437, 0.8277], ["Mg", 0.3993, 0.2004, 0.5669], ["O", 0.4726, 0.3263, 0.9678], ["O", 0.8232, 0.9256, 0.6186], ["O", 0.3602, 0.5953, 0.7467], ["Mg", 0.9264, 0.7828, 0.616], ["Mg", 0.4676, 0.1583, 0.6546], ["O", 0.9407, 0.4473, 0.4542], ["O", 0.3601, 0.856, 0.9845], ["Mg", 0.3964, 0.9215, 0.8264], ["Mg", 0.3774, 0.8378, 0.9209], ["Mg", 0.1138, 0.8663, 0.5543], ["Mg", 0.5364, 0.5351, 0.7337], ["O", 0.7422, 0.4482, 0.5323], ["O", 0.7476, 0.2021, 0.9004], ["O", 0.8537, 0.6528, 0.6487], ["Mg", 0.9737, 0.5804, 0.6875], ["O", 0.905, 0.0866, 0.8038], ["Mg", 0.7635, 0.5008, 0.474], ["Mg", 0.4011, 0.9347, 0.5586], ["O", 0.9438, 0.4729, 0.5797], ["Mg", 0.7178, 0.6626, 0.824], ["O", 0.9826, 0.7526, 0.9544], ["O", 0.4256, 0.3453, 0.5291], ["Mg", 0.0331, 0.3078, 0.4716], ["O", 0.1157, 0.5776, 0.7877], ["O", 0.4631, 0.7825, 0.859], ["Mg", 0.5828, 0.3778, 0.5576], ["Mg", 0.5087, 0.2485, 0.4857], ["Mg", 0.6148, 0.1192, 0.8279], ["O", 0.7255, 0.7255, 0.5606], ["O", 0.617, 0.6929, 0.7167], ["O", 0.8289, 0.2007, 0.5968], ["O", 0.9155, 0.8829, 0.4471], ["O", 0.3314, 0.5508, 0.8323], ["Mg", 0.3059, 0.422, 0.4938], ["Mg", 0.6556, 0.6336, 0.6609], ["O", 0.8419, 0.6771, 0.4791], ["O", 0.8651, 0.3664, 0.9841], ["Mg", 0.862, 0.0931, 0.8666], ["O", 0.2437, 0.5879, 0.6087], ["N", 0.1139, 0.6249, 0.4403], ["Mg", 0.7815, 0.9672, 0.7808], ["Mg", 0.1355, 0.3365, 0.8694], ["O", 0.8047, 0.798, 0.7958], ["O", 0.4424, 0.0925, 0.842], ["Mg", 0.0957, 0.5653, 0.571], ["Mg", 0.0408, 0.3183, 0.7102], ["O", 0.6129, 0.1857, 0.5292], ["O", 0.4859, 0.7005, 0.9515], ["O", 0.2032, 0.9855, 0.8324], ["O", 0.149, 0.5984, 0.6913], ["Mg", 0.4804, 0.0045, 0.7432], ["O", 0.3202, 0.0941, 0.7555], ["Mg", 0.6124, 0.8536, 0.8809], ["Mg", 0.8674, 0.8405, 0.8498], ["Mg", 0.4099, 0.6474, 0.6287], ["Mg", 0.5008, 0.5125, 0.9562], ["Mg", 0.6795, 0.0486, 0.4972], ["Mg", 0.1156, 0.1337, 0.9196], ["O", 0.2653, 0.8402, 0.5832], ["O", 0.6194, 0.1344, 0.9826], ["O", 0.3404, 0.799, 0.6644], ["O", 0.2977, 0.4957, 0.952], ["O", 0.263, 0.236, 0.9018], ["N", 0.6035, 0.126, 0.4446], ["Mg", 0.7693, 0.3682, 0.6997], ["Mg", 0.1571, 0.6073, 0.9276], ["O", 0.8442, 0.5378, 0.8161], ["O", 0.2323, 0.539, 0.5299], ["O", 0.5423, 0.016, 0.6844], ["N", 0.4121, 0.3835, 0.4431], ["Mg", 0.8945, 0.0399, 0.583], ["O", 0.0193, 0.2186, 0.9593], ["Mg", 0.9728, 0.0659, 0.5083], ["O", 0.96, 0.9484, 0.8878], ["O", 0.2453, 0.285, 0.5852], ["Mg", 0.2889, 0.7096, 0.5378], ["O", 0.4561, 0.7635, 0.5327], ["O", 0.4978, 0.9733, 0.9149], ["O", 0.1014, 0.832, 0.7491], ["Mg", 0.5629, 0.2643, 0.7643], ["Mg", 0.5152, 0.4062, 0.6447], ["O", 0.8985, 0.3476, 0.7549], ["Mg", 0.889, 0.301, 0.9183], ["Mg", 0.3256, 0.1826, 0.8086], ["Mg", 0.7261, 0.4326, 0.7911], ["O", 0.3124, 0.0749, 0.5321], ["N", 0.9904, 0.7256, 0.553], ["Mg", 0.1646, 0.6209, 0.843], ["N", 0.399, 0.8468, 0.7691], ["O", 0.9968, 0.2369, 0.5216], ["Mg", 0.1167, 0.8685, 0.8707], ["O", 0.0074, 0.2095, 0.8779], ["O", 0.2429, 0.7319, 0.8962], ["O", 0.1873, 0.8208, 0.5004], ["Mg", 0.3218, 0.4497, 0.5758], ["O", 0.022, 0.7391, 0.844], ["N", 0.7588, 0.7303, 0.885], ["Mg", 0.7122, 0.0389, 0.701], ["O", 0.1884, 0.3771, 0.733], ["O", 0.3342, 0.0628, 0.6304], ["O", 0.829, 0.9158, 0.7223], ["Mg", 0.1935, 0.6704, 0.7429], ["O", 0.7594, 0.9603, 0.9545], ["Mg", 0.4093, 0.6231, 0.8799], ["Mg", 0.7005, 0.581, 0.914], ["Mg", 0.8284, 0.1888, 0.7581], ["Mg", 0.9941, 0.8779, 0.7031], ["Mg", 0.3091, 0.251, 0.7289], ["Mg", 0.6539, 0.1384, 0.5846], ["Mg", 0.6775, 0.8574, 0.5982], ["Mg", 0.8748, 0.3259, 0.5541], ["O", 0.9133, 0.64, 0.7385], ["Mg", 0.2596, 0.9776, 0.4828], ["O", 0.4055, 0.3284, 0.7834], ["O", 0.4575, 0.5548, 0.6758], ["O", 0.0573, 0.0288, 0.5604], ["O", 0.6691, 0.5433, 0.9711], ["Mg", 0.436, 0.7414, 0.714], ["O", 0.6021, 0.5512, 0.4522], ["Mg", 0.2347, 0.2229, 0.6417]]}, "structure_after_r2scan": {"lattice_angstrom": [[11.106, 0.0, 0.0], [0.0, 11.106, 0.0], [0.0, 0.0, 33.037]], "sites_fractional": [["Si", 0.9979, 0.9829, 0.4194], ["Ge", 0.2837, 0.2952, 0.4184], ["Si", 0.0127, 0.5172, 0.4184], ["Ge", 0.213, 0.7356, 0.4281], ["Si", 0.5123, 0.0114, 0.4261], ["Ge", 0.7271, 0.2378, 0.4308], ["Si", 0.508, 0.4825, 0.4212], ["Ge", 0.7825, 0.7761, 0.4357], ["Si", 0.1243, 0.3833, 0.3747], ["Ge", 0.3814, 0.1244, 0.3793], ["Si", 0.1245, 0.8712, 0.3772], ["Ge", 0.3839, 0.6311, 0.3855], ["Si", 0.6283, 0.3656, 0.3775], ["Ge", 0.874, 0.1293, 0.3828], ["Si", 0.6244, 0.8819, 0.379], ["Ge", 0.8722, 0.6295, 0.3773], ["Si", 0.0015, 0.2476, 0.3375], ["Ge", 0.2486, 0.0016, 0.337], ["Si", 0.0013, 0.7499, 0.3359], ["Ge", 0.255, 0.5117, 0.3374], ["Si", 0.5032, 0.2497, 0.3361], ["Ge", 0.7519, 0.0031, 0.3375], ["Si", 0.504, 0.7518, 0.3385], ["Ge", 0.7446, 0.4987, 0.3364], ["Si", 0.1223, 0.125, 0.2941], ["Ge", 0.3778, 0.375, 0.2941], ["Si", 0.1223, 0.625, 0.2941], ["Ge", 0.3778, 0.875, 0.2941], ["Si", 0.6223, 0.125, 0.2941], ["Ge", 0.8778, 0.375, 0.2941], ["Si", 0.6223, 0.625, 0.2941], ["Ge", 0.8778, 0.875, 0.2941], ["Si", 0.0027, 0.0, 0.2521], ["Ge", 0.2472, 0.25, 0.2521], ["Si", 0.0027, 0.5, 0.2521], ["Ge", 0.2472, 0.75, 0.2521], ["Si", 0.5027, 0.0, 0.2521], ["Ge", 0.7472, 0.25, 0.2521], ["Si", 0.5027, 0.5, 0.2521], ["Ge", 0.7472, 0.75, 0.2521], ["Si", 0.1223, 0.375, 0.2101], ["Ge", 0.3778, 0.125, 0.2101], ["Si", 0.1223, 0.875, 0.2101], ["Ge", 0.3778, 0.625, 0.2101], ["Si", 0.6223, 0.375, 0.2101], ["Ge", 0.8778, 0.125, 0.2101], ["Si", 0.6223, 0.875, 0.2101], ["Ge", 0.8778, 0.625, 0.2101], ["Si", 0.0027, 0.25, 0.1681], ["Ge", 0.2472, 0.0, 0.1681], ["Si", 0.0027, 0.75, 0.1681], ["Ge", 0.2472, 0.5, 0.1681], ["Si", 0.5027, 0.25, 0.1681], ["Ge", 0.7472, 0.0, 0.1681], ["Si", 0.5027, 0.75, 0.1681], ["Ge", 0.7472, 0.5, 0.1681], ["Si", 0.1223, 0.125, 0.1261], ["Ge", 0.3778, 0.375, 0.1261], ["Si", 0.1223, 0.625, 0.1261], ["Ge", 0.3778, 0.875, 0.1261], ["Si", 0.6223, 0.125, 0.1261], ["Ge", 0.8778, 0.375, 0.1261], ["Si", 0.6223, 0.625, 0.1261], ["Ge", 0.8778, 0.875, 0.1261], ["Si", 0.0036, 0.9987, 0.0825], ["Ge", 0.2477, 0.2462, 0.082], ["Si", 0.0035, 0.5012, 0.0847], ["Ge", 0.2466, 0.752, 0.0832], ["Si", 0.498, 0.0, 0.0826], ["Ge", 0.7525, 0.2429, 0.0867], ["Si", 0.5049, 0.4983, 0.0851], ["Ge", 0.7454, 0.7501, 0.0821], ["Si", 0.1165, 0.3718, 0.0417], ["Ge", 0.3791, 0.1259, 0.037], ["Si", 0.1201, 0.8741, 0.0382], ["Ge", 0.384, 0.6245, 0.0431], ["Si", 0.6256, 0.3651, 0.0475], ["Ge", 0.8781, 0.125, 0.0412], ["Si", 0.6102, 0.8698, 0.0392], ["Ge", 0.8829, 0.6254, 0.0418], ["Si", 0.9705, 0.2761, 0.0004], ["Ge", 0.2608, 0.9839, 0.993], ["Si", 0.0249, 0.7229, 0.9985], ["Ge", 0.2417, 0.5085, 0.0032], ["Si", 0.5277, 0.2405, 0.0009], ["Ge", 0.7246, 0.0164, 0.0023], ["Si", 0.4694, 0.7639, 0.9957], ["Ge", 0.7603, 0.4781, 0.0071], ["Mg", 0.1932, 0.7065, 0.6466], ["Mg", 0.8462, 0.59, 0.5498], ["O", 0.6855, 0.8447, 0.4741], ["O", 0.8217, 0.992, 0.5252], ["Mg", 0.0704, 0.1346, 0.8223], ["Mg", 0.9885, 0.7369, 0.7821], ["Mg", 0.7754, 0.7515, 0.7337], ["O", 0.69, 0.4527, 0.6504], ["O", 0.5663, 0.7409, 0.6205], ["O", 0.5813, 0.5754, 0.7981], ["O", 0.1762, 0.2791, 0.8152], ["Mg", 0.2351, 0.9396, 0.7659], ["Mg", 0.229, 0.9305, 0.6263], ["Mg", 0.4283, 0.68, 0.7938], ["Mg", 0.9124, 0.2172, 0.6493], ["O", 0.7119, 0.994, 0.8559], ["O", 0.0751, 0.0461, 0.4563], ["O", 0.2014, 0.2862, 0.4655], ["Mg", 0.0334, 0.692, 0.4881], ["O", 0.8137, 0.4552, 0.8971], ["Mg", 0.2465, 0.4381, 0.7847], ["O", 0.1304, 0.622, 0.9866], ["O", 0.9329, 0.4045, 0.6714], ["N", 0.6465, 0.0958, 0.764], ["Mg", 0.817, 0.8142, 0.5182], ["N", 0.4316, 0.9321, 0.4592], ["N", 0.3726, 0.3039, 0.674], ["O", 0.8025, 0.1894, 0.6951], ["Mg", 0.1552, 0.17, 0.5459], ["O", 0.6323, 0.3136, 0.8223], ["O", 0.0773, 0.8431, 0.6456], ["Mg", 0.3713, 0.0935, 0.8965], ["Mg", 0.653, 0.0744, 0.9212], ["Mg", 0.6704, 0.357, 0.8796], ["N", 0.5156, 0.4735, 0.8928], ["O", 0.5361, 0.2469, 0.6058], ["Mg", 0.3734, 0.3634, 0.918], ["Mg", 0.5714, 0.649, 0.5638], ["Mg", 0.9629, 0.5007, 0.7723], ["O", 0.2357, 0.0144, 0.9399], ["Mg", 0.5198, 0.779, 0.4771], ["O", 0.0903, 0.5093, 0.8823], ["O", 0.4895, 0.5069, 0.5871], ["Mg", 0.4778, 0.9099, 0.6372], ["Mg", 0.8479, 0.4778, 0.6268], ["O", 0.5549, 0.9737, 0.5829], ["Mg", 0.9197, 0.5704, 0.8671], ["O", 0.0763, 0.1883, 0.6687], ["Mg", 0.299, 0.4772, 0.6941], ["Mg", 0.8622, 0.8495, 0.9255], ["O", 0.6443, 0.3996, 0.7381], ["Mg", 0.486, 0.4405, 0.826], ["Mg", 0.3895, 0.1833, 0.5708], ["O", 0.4746, 0.3264, 0.9661], ["O", 0.8261, 0.9182, 0.6136], ["O", 0.3605, 0.6001, 0.7435], ["Mg", 0.9315, 0.7798, 0.6135], ["Mg", 0.4636, 0.1572, 0.6546], ["O", 0.9356, 0.4409, 0.4522], ["O", 0.3612, 0.8576, 0.9826], ["Mg", 0.3957, 0.9241, 0.8256], ["Mg", 0.3841, 0.8384, 0.919], ["Mg", 0.1121, 0.86, 0.5492], ["Mg", 0.5388, 0.5393, 0.7319], ["O", 0.7389, 0.4462, 0.5312], ["O", 0.7482, 0.2065, 0.8992], ["O", 0.8598, 0.6476, 0.6444], ["Mg", 0.9759, 0.5787, 0.6852], ["O", 0.9062, 0.0895, 0.8022], ["Mg", 0.7589, 0.4983, 0.4735], ["Mg", 0.4089, 0.9237, 0.5486], ["O", 0.9443, 0.4654, 0.5774], ["Mg", 0.7181, 0.6667, 0.8222], ["O", 0.9783, 0.7583, 0.9547], ["O", 0.4205, 0.3323, 0.5295], ["Mg", 0.0288, 0.2995, 0.4679], ["O", 0.1156, 0.5799, 0.7861], ["O", 0.4631, 0.7895, 0.8601], ["Mg", 0.5809, 0.3647, 0.5565], ["Mg", 0.5026, 0.2347, 0.4874], ["Mg", 0.6145, 0.1213, 0.8267], ["O", 0.7283, 0.7183, 0.5566], ["O", 0.6199, 0.6962, 0.714], ["O", 0.8308, 0.1952, 0.595], ["O", 0.9084, 0.8843, 0.442], ["O", 0.3323, 0.5557, 0.8299], ["Mg", 0.3038, 0.411, 0.4933], ["Mg", 0.6599, 0.6308, 0.6591], ["O", 0.8457, 0.6718, 0.4753], ["O", 0.8654, 0.3694, 0.9833], ["Mg", 0.8626, 0.0964, 0.8655], ["O", 0.2516, 0.5976, 0.603], ["N", 0.1093, 0.6136, 0.439], ["Mg", 0.7819, 0.9697, 0.7798], ["Mg", 0.1348, 0.3387, 0.8681], ["O", 0.8079, 0.8004, 0.7938], ["O", 0.4417, 0.0947, 0.8412], ["Mg", 0.0952, 0.5554, 0.5687], ["Mg", 0.0398, 0.3168, 0.7097], ["O", 0.6224, 0.1861, 0.5284], ["O", 0.4899, 0.7027, 0.9513], ["O", 0.2026, 0.9863, 0.8301], ["O", 0.152, 0.5969, 0.6878], ["Mg", 0.4811, 0.0072, 0.7425], ["O", 0.3204, 0.0967, 0.7542], ["Mg", 0.6159, 0.86, 0.8797], ["Mg", 0.8691, 0.8436, 0.8482], ["Mg", 0.4176, 0.6426, 0.6279], ["Mg", 0.503, 0.5151, 0.9549], ["Mg", 0.6755, 0.0416, 0.4973], ["Mg", 0.1173, 0.1393, 0.9194], ["O", 0.2663, 0.8428, 0.5741], ["O", 0.6223, 0.1385, 0.9824], ["O", 0.3456, 0.7997, 0.6588], ["O", 0.2968, 0.4969, 0.9519], ["O", 0.2638, 0.2399, 0.9004], ["N", 0.6033, 0.1223, 0.4448], ["Mg", 0.7705, 0.3686, 0.6988], ["Mg", 0.1609, 0.6088, 0.9262], ["O", 0.8444, 0.5421, 0.8143], ["O", 0.2302, 0.5266, 0.5287], ["O", 0.5408, 0.0138, 0.6819], ["N", 0.4097, 0.3803, 0.4419], ["Mg", 0.8961, 0.0358, 0.5798], ["O", 0.0202, 0.2242, 0.9585], ["Mg", 0.9678, 0.0631, 0.5044], ["O", 0.9614, 0.951, 0.8862], ["O", 0.2366, 0.279, 0.584], ["Mg", 0.2999, 0.6831, 0.5475], ["O", 0.4579, 0.7428, 0.5302], ["O", 0.5004, 0.9795, 0.9148], ["O", 0.1046, 0.833, 0.7457], ["Mg", 0.5624, 0.2673, 0.7634], ["Mg", 0.5171, 0.4019, 0.6439], ["O", 0.8953, 0.351, 0.7535], ["Mg", 0.8894, 0.3052, 0.917], ["Mg", 0.3257, 0.185, 0.8076], ["Mg", 0.7274, 0.4353, 0.7891], ["O", 0.3113, 0.0726, 0.5274], ["N", 0.9965, 0.7182, 0.5488], ["Mg", 0.1654, 0.6243, 0.8414], ["N", 0.4019, 0.8504, 0.7678], ["O", 0.9928, 0.2326, 0.5186], ["Mg", 0.1171, 0.8705, 0.869], ["O", 0.0082, 0.2113, 0.8771], ["O", 0.2438, 0.7346, 0.8948], ["O", 0.19, 0.8085, 0.4789], ["Mg", 0.3239, 0.436, 0.5747], ["O", 0.0231, 0.7415, 0.8421], ["N", 0.7601, 0.7349, 0.8832], ["Mg", 0.7092, 0.0413, 0.701], ["O", 0.1864, 0.3795, 0.7321], ["O", 0.3364, 0.067, 0.6242], ["O", 0.832, 0.9191, 0.72], ["Mg", 0.1915, 0.6678, 0.7402], ["O", 0.7609, 0.966, 0.9535], ["Mg", 0.411, 0.6263, 0.8775], ["Mg", 0.7037, 0.5861, 0.9128], ["Mg", 0.8279, 0.1909, 0.7573], ["Mg", 0.9985, 0.8855, 0.6998], ["Mg", 0.3077, 0.2535, 0.7281], ["Mg", 0.6544, 0.1325, 0.584], ["Mg", 0.681, 0.8497, 0.5937], ["Mg", 0.8708, 0.3197, 0.5516], ["O", 0.9159, 0.6413, 0.7359], ["Mg", 0.2614, 0.9831, 0.477], ["O", 0.4043, 0.331, 0.7819], ["O", 0.4618, 0.5509, 0.6742], ["O", 0.0572, 0.0217, 0.5548], ["O", 0.6716, 0.5434, 0.9695], ["Mg", 0.4376, 0.7486, 0.7122], ["O", 0.5955, 0.5554, 0.4527], ["Mg", 0.2291, 0.2223, 0.6411]]}, "definitions": "The barrier for holes is the channel's valence edge less the insulator's, and that for electrons is the insulator's conduction edge less the channel's. By our own rule, the glass's valence edge passes over one filled level for every 20 anions, which in oxides usually puts it 0.2 to 0.7 eV under the highest, and with nitrogen can put it further. Its conduction edge passes over up to as many empty levels that are spread over fewer than ten atoms.", "run_times": ["r²SCAN and HSE06 on the channel's crystal in our DFT code (8 atoms): 40 s on 16 vCPUs (AMD EPYC).", "melt, quench and vibrations of the glass with PET-MAD, 6 runs (133 atoms): 2,557 to 3,021 s each on 4 vCPUs (AMD EPYC).", "r²SCAN relaxation of the glass in our DFT code, 6 runs (133 atoms): 213 to 528 s each on 16 vCPUs (AMD EPYC).", "levels of the glass in our DFT code, once with HSE06 and twice with dielectric-dependent PBE0, 6 runs (133 atoms): 305 to 602 s each on 16 vCPUs (AMD EPYC).", "melt and quench of the insulator on the channel with PET-MAD, 10 runs (261 atoms): 1,072 to 2,346 s each on 16 vCPUs (AMD EPYC, Intel Xeon).", "r²SCAN relaxation of the stack in our DFT code, 10 runs (261 atoms): 134 to 624 s each on 16 vCPUs (AMD EPYC, Intel Xeon)."]}